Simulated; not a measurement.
{"formula": "Mn5CrO12", "space_group": "C2/m", "property": "relaxed structure and formation energy", "method": {"name": "r²SCAN+U+rVV10 (U = 1.7 eV on Mn and 1 eV on Cr)", "program": "dft", "known_error": "On oxides and halides with a U in our tests, it missed measured formation enthalpies by 0.03 eV per atom and volumes by 2% on average. Its competing phases and elements may have used any of our builds. Put on one zero, their energies agreed within 0.13 meV per atom in nine of ten, but about one magnetic run in fifty ended in another state."}, "notes": ["A learned potential took the relaxation's first steps, and DFT finished it. No distortion of lower symmetry was looked for, except any that an order of spins or orbitals brings, so the crystal may be unstable against one.", "The hull is built from a list of measured and predicted phases of these elements, in the same method. Most of those were relaxed by a learned potential and then loosely by DFT, which in a few left the potential's cell as it was.", "The energies of the metals with a U, and of O₂, F₂ and Cl₂, each have a shift that is fitted to measured formation enthalpies.", "A label such as Mn1 counts that element's sites, in the structure's order.", "The formation energy is relative to Mn's fitted energy, Cr's fitted energy and O₂'s fitted energy.", "Our list of phases has no other structure of this formula, so none was compared.", "In our tests on oxides, the gap in r²SCAN with a U missed measured ones by 0.5 eV on average, and was about as often too wide as too narrow.", "r²SCAN+U+rVV10 can choose the wrong magnetic order, or give one to a crystal that really has none."], "caution": "Some of these results are doubtful; see the notes after them.", "values": {"formation_energy_eV_per_atom": -1.784, "energy_above_hull_meV_per_atom": 104, "band_gap_eV": 0.67, "density_g_per_cm3": 4.58, "volume_Å3_per_atom": 10.44, "magnetic_order": "ferromagnetic", "kind_of_order_is_decided_in_this_method": true, "net_moment_μB_per_formula_unit": 17.0, "dimensions_of_bonding": 2, "is_polar": false, "nearest_neighbours_Å": {"Mn–O": 1.9, "Cr–O": 1.91}, "neighbours": {"Mn1, Mn2 and Mn3": "6 O at 1.90 to 1.91 Å [MnO₆ octahedron, angles 82 to 98°]", "Cr": "6 O at 1.91 Å [CrO₆ octahedron, angles 82 to 98°]", "O1 and O4": "2 Mn at 1.90 Å and 1 Cr at 1.91 Å", "O2 and O3": "3 Mn at 1.91 Å"}, "shortest_distances_of_other_pairs_Å": {"Mn–Mn": 2.87, "Mn–Cr": 2.87}, "lowest_mixture_of_other_formulas": [{"formula": "MnO2", "space_group": "P4_2/mnm", "share_of_atoms": 0.833, "formation_energy_eV_per_atom": -1.849, "structure_is_from": "the Materials Project"}, {"formula": "CrO2", "space_group": "P4_2/mnm", "share_of_atoms": 0.167, "formation_energy_eV_per_atom": -2.087, "structure_is_from": "the Materials Project"}], "energy_above_that_mixture_meV_per_atom": 104}, "structure": {"cell": {"a": 4.967, "b": 8.604, "c": 8.951, "beta": 100.66}, "sites": [["Mn", "2a", 0, 0, 0], ["Mn", "4g", 0, 0.3333, 0], ["Mn", "4h", 0, 0.1667, 0.5], ["Cr", "2d", 0, 0.5, 0.5], ["O", "4i", 0.1293, 0, 0.3927], ["O", "4i", 0.2977, 0, 0.8927], ["O", "8j", 0.2025, 0.1666, 0.1073], ["O", "8j", 0.1317, 0.3325, 0.3927]], "relaxed_in": "r²SCAN+U+rVV10 (U = 1.7 eV on Mn and 1 eV on Cr)", "before_relaxation": {"source": "a calculated one from the Alexandria database", "space_group": "C2/m", "cell": {"a": 5.074, "b": 8.801, "c": 10.119, "beta": 90}, "sites": [["Mn", "2a", 0, 0, 0], ["Mn", "4g", 0, 0.3333, 0], ["Mn", "4h", 0, 0.1668, 0.5], ["Cr", "2d", 0, 0.5, 0.5], ["O", "4i", 0.1661, 0, 0.4056], ["O", "4i", 0.3334, 0, 0.9053], ["O", "8j", 0.1666, 0.1667, 0.0946], ["O", "8j", 0.167, 0.3327, 0.4054]]}}, "notes_on_the_results": {"notes": ["Through their 6 O, Mn1 and Mn2 each share edges with 6 Mn. Through its 6 O, Mn3 shares edges with 3 Mn and 3 Cr. Through its 6 O, Cr shares edges with 6 Mn.", "The strongest bonds, judged by their lengths, form layers, and the shortest contact between those is O–O at 3.00 Å.", "Occupations of the d shells' natural orbitals, out of 1 for each spin, with U = 1 eV on Cr and 1.7 eV on Mn: Mn1, majority 0.99 × 3, 0.52, 0.51 and minority 0.32 × 2, 0.11 × 2, 0.10; Mn2, majority 0.99 × 3, 0.52 × 2 and minority 0.32 × 2, 0.11 × 2, 0.10; Mn3, majority 0.99 × 2, 0.98, 0.52 × 2 and minority 0.32 × 2, 0.11 × 3; Cr, majority 0.97 × 2, 0.41 × 2, 0.35 and minority 0.33 × 2, 0.15, 0.13 × 2.", "The electrons with a U may settle in several states, and this is the lowest that a search found in this cell.", "Whether the band gap is direct is left open, since the calculated cell is nearly 3 copies of a smaller one, whose bands it folds together."]}, "run_times": {"relaxation_and_ground_state": ["The learned potential PET-OMat, first guess at the structure, which DFT may not use (18 atoms): 11 s on 4 vCPUs (AMD EPYC).", "r²SCAN+U+rVV10 single point, 58 runs (spin-polarised): from 7 s (18 atoms, 108 k-points, light settings) to 44 s (36 atoms, 64 k-points, light settings) on 16 vCPUs (AMD EPYC), summing to 19 min.", "r²SCAN+U+rVV10 single point, 3 runs (18 atoms, light settings): from 11 s (30 k-points, spin-polarised) to 24 s (108 k-points) on 4 vCPUs (AMD EPYC), summing to 48 s.", "r²SCAN+U+rVV10 search for the lowest filling of the orbitals, 2 runs (18 atoms, spin-polarised, light settings): 22 s (18 k-points) and 1.9 min (12 k-points) on 4 vCPUs (AMD EPYC).", "r²SCAN+U+rVV10 relaxation, 6 runs (spin-polarised): from 23 s (18 atoms, 108 k-points, 2 steps) to 94 s (36 atoms, 128 k-points, 2 steps) on 16 vCPUs (AMD EPYC), summing to 4.1 min.", "r²SCAN+U+rVV10 single point with band energies, 3 runs (18 atoms, 256 k-points, spin-polarised): from 20 s (bands at 84 k-points) to 34 s (bands at 226 k-points) on 16 vCPUs (AMD EPYC), summing to 78 s.", "Together these used 6.7 vCPU-hours."]}}